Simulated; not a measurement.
{"formula": "C10H24BrN2NaO5", "space_group": "C2", "property": "dielectric response", "method": {"name": "r²SCAN perturbation theory for the field, and r²SCAN+rVV10 finite displacements for the vibrations, at 0 K", "program": "dft"}, "notes": ["Harmonic stretches of bonds to H lie several per cent above the real ones.", "Any group that turns in the real crystal, and would add to the static permittivity, is held here in one orientation.", "The indices and the reflectance, at normal incidence, hold well below the gap and above the vibrations, and the polarisability is by Clausius and Mossotti's relation. A single permittivity is a mean over directions, and the single index and the reflectance follow from the mean electronic permittivity. The principal indices are listed lowest first, and the birefringence is their spread.", "Tensors have x along a and y in the plane of a and b, and a Born tensor is that of the atom at its site's listed position, with a row for each direction of the field. An element's sites are numbered in the structure's order.", "The listed frequencies are harmonic, at Γ and transverse, with each degenerate set given once. Stability away from Γ wasn't calculated.", "The static permittivity is for a cell that keeps its shape, so it leaves out any part from a piezoelectric strain.", "The remaining notes are on the crystal's structure and ground state.", "The gap in r²SCAN+rVV10 is typically 20 to 30% too narrow, by our tests."], "caution": "Some of these results are doubtful; see the notes after them.", "values": {"static_permittivity": 4.02, "electronic_permittivity": 2.51, "ionic_permittivity": 1.51, "refractive_index": 1.58, "principal_refractive_indices": [1.558, 1.592, 1.599], "birefringence": 0.042, "reflectance_below_the_gap": 0.051, "electronic_polarisability_Å3_per_formula_unit": 28.8, "static_permittivity_tensor": [[3.97, 0, -0.17], [0, 3.91, 0], [-0.17, 0, 4.17]], "electronic_permittivity_tensor": [[2.47, 0, 0.05], [0, 2.56, 0], [0.05, 0, 2.49]], "born_charges_e": [{"site": "Na", "mean": 1.19, "tensor": [[1.2, 0, 0.04], [0, 1.13, 0], [-0.09, 0, 1.25]]}, {"site": "C1", "mean": 0.18, "tensor": [[0.43, -0.02, 0.21], [-0.07, -0.07, 0.03], [0.25, 0.05, 0.18]]}, {"site": "C2", "mean": 0.14, "tensor": [[-0.13, 0.05, -0.16], [-0.12, 0.5, 0.21], [-0.23, 0.32, 0.05]]}, {"site": "C3", "mean": 0.17, "tensor": [[-0.04, -0.04, 0.05], [-0.12, 0.41, -0.22], [0.05, -0.22, 0.14]]}, {"site": "C4", "mean": 0.13, "tensor": [[0.33, 0.03, -0.23], [0.04, -0.07, -0.01], [-0.29, 0, 0.13]]}, {"site": "C5", "mean": 1.58, "tensor": [[1.67, -0.69, 0.33], [-0.75, 1.74, 0.81], [0.25, 0.96, 1.32]]}, {"site": "O1", "mean": -1.16, "tensor": [[-1.28, 0, 0.05], [0, -0.85, 0], [-0.33, 0, -1.35]]}, {"site": "O2", "mean": -1.3, "tensor": [[-1.69, -0.32, -0.25], [-0.63, -1.26, 0], [0.01, 0.22, -0.96]]}, {"site": "O3", "mean": -1.37, "tensor": [[-1.1, 0.24, 0.01], [0.06, -1.63, -0.76], [-0.12, -0.73, -1.38]]}, {"site": "N", "mean": -0.51, "tensor": [[-0.57, 0.01, -0.07], [0.03, -0.49, -0.03], [-0.05, -0.07, -0.47]]}, {"site": "H1", "mean": 0.09, "tensor": [[0.03, -0.06, -0.01], [0, 0.05, -0.09], [0, -0.1, 0.2]]}, {"site": "H2", "mean": 0.15, "tensor": [[0.25, 0.15, -0.06], [0.08, 0.09, 0], [-0.02, 0, 0.13]]}, {"site": "H3", "mean": 0.08, "tensor": [[0.12, -0.01, -0.04], [0, 0.01, -0.03], [0.01, -0.07, 0.09]]}, {"site": "H4", "mean": 0.59, "tensor": [[0.78, -0.23, 0.17], [-0.35, 0.4, -0.18], [0.37, -0.25, 0.6]]}, {"site": "H5", "mean": 0.06, "tensor": [[0.13, 0.01, 0.02], [0, -0.01, -0.06], [0, -0.01, 0.06]]}, {"site": "H6", "mean": 0.12, "tensor": [[0.07, 0.07, -0.08], [0.04, 0.2, -0.06], [-0.06, -0.03, 0.09]]}, {"site": "H7", "mean": 0.09, "tensor": [[0.1, -0.05, -0.06], [-0.01, 0.08, 0], [-0.04, -0.02, 0.08]]}, {"site": "H8", "mean": 0.03, "tensor": [[-0.03, 0.01, 0.12], [0.01, 0.11, 0], [0.04, 0.01, 0]]}, {"site": "H9", "mean": 0.08, "tensor": [[0.11, 0.05, 0.07], [0, 0.07, 0], [0.04, -0.03, 0.07]]}, {"site": "H10", "mean": 0.12, "tensor": [[0.08, -0.06, 0.09], [-0.03, 0.18, -0.05], [0.05, -0.03, 0.09]]}, {"site": "H11", "mean": 0.09, "tensor": [[0.02, -0.02, -0.05], [0.06, 0.16, 0.05], [-0.06, 0.04, 0.1]]}, {"site": "H12", "mean": 0.09, "tensor": [[0.01, 0.02, -0.09], [0.01, 0.12, -0.05], [0, -0.04, 0.14]]}, {"site": "Br", "mean": -1.25, "tensor": [[-1.04, 0, -0.03], [0, -1.47, 0], [0.01, 0, -1.24]]}], "infrared_active_frequencies_cm-1": [44, 44, 52, 62, 73, 78, 81, 90, 100, 102, 109, 116, 119, 149, 162, 168, 182, 187, 204, 221, 236, 240, 259, 269, 283, 287, 333, 337, 349, 353, 362, 371, 372, 382, 383, 385, 437, 439, 446, 447, 547, 549, 588, 592, 648, 718, 719, 751, 787, 788, 812, 904, 906, 934, 936, 960, 961, 982, 984, 1008, 1010, 1068, 1070, 1135, 1137, 1144, 1159, 1226, 1228, 1257, 1258, 1292, 1298, 1347, 1349, 1353, 1355, 1401, 1403, 1406, 1409, 1413, 1415, 1434, 1435, 1455, 1458, 1460, 1468, 1475, 1481, 1488, 1490, 1496, 1499, 1505, 1506, 1514, 1528, 1589, 1653, 1670, 3028, 3030, 3035, 3035, 3039, 3041, 3058, 3058, 3111, 3111, 3128, 3129, 3131, 3133, 3148, 3148, 3151, 3151, 3178, 3178, 3199, 3199, 3401, 3459], "permittivity_that_each_adds": [0.0, 0.06, 0.04, 0.03, 0.12, 0.08, 0.02, 0.17, 0.08, 0.01, 0.16, 0.06, 0.07, 0.02, 0.01, 0.02, 0.03, 0.02, 0.16, 0.05, 0.0, 0.0, 0.03, 0.0, 0.03, 0.02, 0.0, 0.01, 0.0, 0.0, 0.0, 0.0, 0.01, 0.01, 0.0, 0.01, 0.0, 0.0, 0.0, 0.0, 0.0, 0.0, 0.0, 0.0, 0.01, 0.0, 0.04, 0.03, 0.0, 0.0, 0.0, 0.01, 0.01, 0.0, 0.0, 0.0, 0.0, 0.0, 0.0, 0.0, 0.0, 0.0, 0.0, 0.0, 0.0, 0.0, 0.0, 0.0, 0.0, 0.0, 0.0, 0.0, 0.0, 0.0, 0.0, 0.0, 0.0, 0.01, 0.0, 0.0, 0.0, 0.0, 0.0, 0.0, 0.0, 0.0, 0.0, 0.0, 0.0, 0.0, 0.0, 0.0, 0.0, 0.0, 0.0, 0.0, 0.0, 0.0, 0.0, 0.0, 0.01, 0.01, 0.0, 0.0, 0.0, 0.0, 0.0, 0.0, 0.0, 0.0, 0.0, 0.0, 0.0, 0.0, 0.0, 0.0, 0.0, 0.0, 0.0, 0.0, 0.0, 0.0, 0.0, 0.0, 0.0, 0.01], "other_optical_frequencies_cm-1": [], "highest_polar_longitudinal_frequency_cm-1": 3475}, "structure": {"cell": {"a": 8.939, "b": 6.441, "c": 12.957, "beta": 104.75}, "sites": [["Na", "2a", 0, 0.0001, 0], ["C", "4c", 0.0826, 0.5277, 0.3559], ["C", "4c", 0.0776, 0.7439, 0.7795], ["C", "4c", 0.115, 0.3606, 0.7835], ["C", "4c", 0.1886, 0.5663, 0.6459], ["C", "4c", 0.226, 0.7986, 0.8641], ["O", "2a", 0, 0.6392, 0], ["O", "4c", 0.1549, 0.1922, 0.1282], ["O", "4c", 0.2119, 0.9559, 0.9181], ["N", "4c", 0.0776, 0.5498, 0.7147], ["H", "4c", -0.0138, 0.7247, 0.8205], ["H", "4c", 0.0339, 0.3483, 0.833], ["H", "4c", 0.0477, 0.871, 0.7219], ["H", "4c", 0.092, 0.5506, 0.0206], ["H", "4c", 0.1025, 0.2277, 0.73], ["H", "4c", 0.0858, 0.3892, 0.4048], ["H", "4c", 0.1092, 0.6662, 0.4054], ["H", "4c", 0.1627, 0.5126, 0.3056], ["H", "4c", 0.1776, 0.4252, 0.5982], ["H", "4c", 0.1572, 0.7022, 0.5948], ["H", "4c", 0.2325, 0.3742, 0.8324], ["H", "4c", 0.1957, 0.0818, 0.3022], ["Br", "2b", 0, 0.046, 0.5]], "relaxed_in": "r²SCAN+rVV10", "starting_structure": "a measured one from the Crystallography Open Database"}, "ground_state": {"method": "r²SCAN+rVV10", "program": "dft", "energy_above_hull_meV_per_atom": 121, "magnetic_order": "none"}, "notes_on_the_results": {"notes": ["Light that passes straight through the layers has indices of 1.570 and 1.599, which differ by 0.029.", "For a field straight across the layers the static permittivity is 4.17. Of the 1.51 that the ions add to the mean permittivity, 0.17 comes from the vibration at 90 cm⁻¹ (kinetic energy 39% C, 29% O, 13% H and 11% Br), 0.16 from that at 109 cm⁻¹ (37% C, 29% O, 16% Br and 12% H) and 0.16 from that at 204 cm⁻¹ (37% O, 30% C, 18% H and 13% Na). The lowest vibration that adds 0.1 or more is at 73 cm⁻¹ (38% Br, 25% C and 18% O), and adds 0.12. The polar vibrations' mean frequency, weighted by what each adds and taken over inverse squares, is 109 cm⁻¹. That leaves out those under 52 cm⁻¹, which together add only 0.06.", "The lowest optical vibration's kinetic energy is 49% C, 16% O, 12% N and 12% H, and the highest one's 92% H.", "The lowest vibration at Γ, at 44 cm⁻¹, is too near zero to tell whether the crystal would distort.", "The remaining notes are on the crystal's structure and ground state.", "Its volume ends 6% smaller than in the measured structure from which it began. The calculation leaves out thermal and zero-point expansion."], "on_the_method": {"known_error": "In our tests against measurements, in r²SCAN, electronic permittivities of main-group and closed-shell compounds were typically 4% too high (65 crystals), and static ones under 20 were 4% off (85, mostly measured at room temperature), but no tested crystal was molecular or hydrogen-bonded."}}, "run_times": {"this_property": ["r²SCAN+rVV10 finite-difference Γ-point phonons with their ground state (43 atoms, 30 k-points): 9.1 min on 16 vCPUs (AMD EPYC).", "r²SCAN DFPT permittivity and Born charges with their ground state (43 atoms, 30 k-points, further k-points of its own for the field's response): 17 s on 16 vCPUs (AMD EPYC).", "Together these used 2.5 vCPU-hours."]}}